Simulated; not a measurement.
{"step": "a step that breaks O210–H262 and forms O78–H262, which the search gave in place of In–O + HF → In–F + H–O", "site": "one of the stack's own In–O bonds", "place": "2.3 Å into the amorphous In₃GaZn₂O₈ from interface 1, amorphous In₃GaZn₂O₈ under amorphous HfO₂", "stack": "amorphous HfO₂ on amorphous In₃GaZn₂O₈", "model": "The clean cell has 260 atoms and is 11.0 × 11.0 Å in the plane. It repeats 14 Å of amorphous In₃GaZn₂O₈ and 12 Å of amorphous HfO₂, with no vacuum. The periodic stack has 14 Å of amorphous In₃GaZn₂O₈ and 12 Å of amorphous HfO₂, with two abrupt interfaces and no hydrogen. Both glasses were melted and quenched together, with walls to keep their cations from mixing, on the learned potential NEP89, and then annealed on the learned potential PET-MAD, while a restraint kept the layers from polarising along the normal. This one was chosen from 8 that r²SCAN relaxed, by their energies, gaps, built-in fields and odd coordinations. It was quenched as InGaZnO₄, and In then replaced half of the Ga, evenly in depth and on the sites with more neighbours. r²SCAN aged it by keeping whichever of 812 local disturbances lowered it, and relaxed its atoms and its period at a fixed area. The glass rearranged on that replacement, with atoms moving by up to 2.3 Å, so a site may have other neighbours than in the InGaZnO₄ stack. The disorder of so small a cell leaves a built-in field of about 0.4 V/nm in the amorphous In₃GaZn₂O₈, in r²SCAN. It is one model of many possible local structures.", "method": "Plane-wave PAW DFT in our DFT code, with waves that fade out about a cutoff of 510 eV and end at 561, the one k-point (¼, ¼, ¼) and 0.01 eV of Gaussian smearing. A model of springs sketched routes for this step, with its possible partners and the sides from which they meet. PET-MAD and another learned potential followed those, and proposed 2 routes. The meta-GGA r²SCAN took a single point at each one's top, and relaxed the ends of each, with all atoms free in a fixed lattice. It ran a climbing-image nudged elastic band of five inner images on 1 of them. The screened hybrid HSE06 then relaxed that route's ends and band again. The values in the double range-separated hybrid HISS are single points on HSE06's structures. The values in r²SCAN+rVV10 and the GGA RPBE are single points on r²SCAN's structures. The periodic images of each stage's fitted dipole are removed by this study's own model of layered dielectrics. Every functional's start, top and end were solved with a search for lower electronic states. This is one step at one site of one model, and another mechanism can be lower. The energies have no vibrations, tunnelling or temperature.", "known_errors": "Against 10 measured activation energies of H₂'s reaction with dangling bonds and of the H's loss, with zero-point terms, HSE06 was 0.35 eV off on average (16% of their size). That missed our marks, but beat predicting no change between like cases. The others' mean misses were: HISS 0.36 eV (17%), r²SCAN 0.39 eV (18%). At the Si and Ge of a channel, its barriers counted from H₂ in the gas were on average 0.33 eV too low (21%), and its energies to free an H atom 0.48 eV too high (18%). Some of the measured barriers count from H₂ dissolved in the oxide, which could move that first error by 0.1 eV (6%) either way. Those are all in Si, SiGe, SiC or SiO₂, and no other material's, passivant's or step's energy was checked. In 162 cases drawn at random, a wider search from another seed found a top over 0.1 eV lower in r²SCAN for 11, by up to 1.05 eV (65% of its barrier). In 124 cases, VASP's r²SCAN barrier on the same structures differed by 0.01 eV on average (0.9%).", "notes": ["The path was begun for the named step, so a more direct one between these ends can be much lower.", "In HSE06 and r²SCAN the step between the relaxed ends differs from its name, as O210–H262 also breaks and F261–H262 is parted at both ends.", "The two paths differ in whether In2–O78 changes, so some of the functionals' spread may come from that."], "conventions": "The reaction energy is the end's less the start's. Each is this route's own local minimum, with the reactants or the products side by side, and their lowest form can lie well under it. Atoms keep their numbers in the clean stack, but for added ones and the site's own H, which follow those, and z runs across the layers. Each near atom is given in one periodic image, so a bond may cross the cell's edge. An IAO charge is an atom's charge in our DFT code's intrinsic atomic orbitals.", "bonds_in_HSE06": {"broken": ["O210–H262"], "formed": ["O78–H262"]}, "barrier_eV": {"HSE06": 1.49, "HISS": 1.6, "r²SCAN": 1.51, "r²SCAN+rVV10": 1.51, "RPBE": 1.43}, "reverse_barrier_eV": {"HSE06": 1.07, "HISS": 1.13, "r²SCAN": 1.11, "r²SCAN+rVV10": 1.11, "RPBE": 1.09}, "reaction_energy_eV": {"HSE06": 0.43, "HISS": 0.47, "r²SCAN": 0.4, "r²SCAN+rVV10": 0.4, "RPBE": 0.34}, "eV over the neutral site alone and HF in the gas": {"start": {"HSE06": -0.1, "HISS": -0.27, "r²SCAN": -0.42, "r²SCAN+rVV10": -0.65, "RPBE": 0.6}, "top": {"HSE06": 1.39, "HISS": 1.33, "r²SCAN": 1.08, "r²SCAN+rVV10": 0.86, "RPBE": 2.02}, "end": {"HSE06": 0.33, "HISS": 0.2, "r²SCAN": -0.03, "r²SCAN+rVV10": -0.25, "RPBE": 0.94}}, "agreement_of_the_functionals": {"spread_of_the_barrier": "0.17 eV, or 11% of HSE06's barrier", "all_give_the_reaction_energy_one_sign": true}, "paths": {"HSE06": {"distance_along_it_angstrom": [0.0, 1.03, 2.12, 2.91, 3.64, 4.41, 5.18], "uncorrected_energy_eV": [0.0, 0.24, 1.19, 1.48, 0.83, 0.54, 0.42], "lengths_angstrom": {"In28–O78": [2.6, 3.15, 3.19, 3.05, 2.97, 3.07, 2.97], "O78–H262": [3.38, 3.44, 2.58, 1.81, 1.06, 0.96, 0.97], "O210–H262": [1.0, 1.07, 2.04, 2.58, 3.24, 3.38, 3.6], "F261–H262": [1.42, 1.27, 1.01, 0.96, 1.27, 1.85, 2.47]}}, "r²SCAN": {"distance_along_it_angstrom": [0.0, 0.86, 1.89, 2.7, 3.48, 4.22, 4.98], "uncorrected_energy_eV": [0.0, 0.13, 1.24, 1.5, 0.8, 0.51, 0.39], "lengths_angstrom": {"In2–O78": [2.19, 2.15, 2.15, 2.18, 2.26, 2.31, 2.51], "In28–O78": [2.53, 3.06, 3.11, 3.0, 2.94, 3.06, 2.95], "O78–H262": [3.36, 3.54, 2.7, 1.82, 1.04, 0.97, 0.97], "O210–H262": [1.0, 1.02, 1.83, 2.55, 3.24, 3.37, 3.6], "F261–H262": [1.43, 1.4, 0.98, 0.96, 1.33, 1.9, 2.5]}}}, "hydrogen's_vibrations_in_r²SCAN": {"moving_atoms_with_all_others_held": ["H262"], "harmonic_modes_per_cm": {"start": [1027, 1105, 2838], "top": ["669i", 1080, 3124], "end": [674, 924, 3553]}, "zero_point_energy_to_add_eV": {"barrier": {"H": -0.047, "D": -0.034}, "reverse_barrier": {"H": -0.059, "D": -0.042}, "reaction_energy": {"H": 0.011, "D": 0.008}}}, "rates": {"about": "Estimates as (kT/h) exp(−barrier/kT), with any zero-point term above, and with no entropy or tunnelling. They are for atoms that already lie as at that end, so the supply of a reactant isn't in them. A barrier under 0.15 eV has none, nor has a path with no top between its ends, or an end that is held or that lies over a dip. The isotope ratio is from the harmonic partition functions of the modes above. An error of 0.1 eV is a factor of 18 at 125 °C, and of 6 at 400 °C.", "forward at 125 °C": {"log10_per_second": {"HSE06": -5.3, "HISS": -6.7, "r²SCAN": -5.6, "r²SCAN+rVV10": -5.6, "RPBE": -4.6}, "spread_in_decades": 2.1, "rate_over_that_with_D_for_every_moving_H": 1.6}, "forward at 400 °C": {"log10_per_second": {"HSE06": 2.3, "HISS": 1.5, "r²SCAN": 2.2, "r²SCAN+rVV10": 2.2, "RPBE": 2.8}, "spread_in_decades": 1.3, "rate_over_that_with_D_for_every_moving_H": 1.4}, "reverse at 125 °C": {"log10_per_second": {"HSE06": 0.1, "HISS": -0.6, "r²SCAN": -0.4, "r²SCAN+rVV10": -0.4, "RPBE": -0.1}, "spread_in_decades": 0.7, "rate_over_that_with_D_for_every_moving_H": 1.9}, "reverse at 400 °C": {"log10_per_second": {"HSE06": 5.6, "HISS": 5.1, "r²SCAN": 5.3, "r²SCAN+rVV10": 5.3, "RPBE": 5.4}, "spread_in_decades": 0.5, "rate_over_that_with_D_for_every_moving_H": 1.6}}, "electrons_in_HSE06": {"gap of amorphous In₃GaZn₂O₈, eV": 2.26, "start": {"iao_charges": {"F261": -0.51, "H262": 0.38, "In28": 1.16, "O78": -0.82}}, "top": {"iao_charges": {"F261": -0.39, "H262": 0.45, "In28": 1.13, "O78": -0.86}}, "end": {"iao_charges": {"F261": -0.54, "H262": 0.39, "In28": 1.14, "O78": -0.74}}}, "ends_in_HSE06": {"start": [{"atom": "F261", "bonds_angstrom": {"In28": 2.198, "Hf147": 2.315}, "bond_angles_degrees": [99.9]}, {"atom": "H262", "bonds_angstrom": {"O210": 1.002}}, {"atom": "In28", "bonds_angstrom": {"O80": 2.14, "O104": 2.156, "F261": 2.198, "O63": 2.202, "O132": 2.209, "O90": 2.213}}, {"atom": "O78", "bonds_angstrom": {"Ga11": 1.799, "In2": 2.165, "In3": 2.234}, "bond_angles_degrees": [100.0, 105.2, 135.7]}], "end": [{"atom": "F261", "bonds_angstrom": {"In28": 2.128, "Hf147": 2.345}, "bond_angles_degrees": [99.0]}, {"atom": "H262", "bonds_angstrom": {"O78": 0.965}}, {"atom": "In28", "bonds_angstrom": {"O63": 2.127, "F261": 2.128, "O104": 2.133, "O132": 2.134, "O80": 2.18, "O90": 2.271}}, {"atom": "O78", "bonds_angstrom": {"H262": 0.965, "Ga11": 1.884, "In3": 2.316, "In2": 2.488}, "bond_angles_degrees": [93.3, 94.5, 96.5, 104.9, 128.5, 145.1]}]}, "near_atoms_in_HSE06_angstrom": {"start": {"H262": [-0.13, -1.06, 1.31], "F261": [-1.19, -0.42, 0.61], "O78": [-0.39, 1.02, -1.34], "O257": [1.8, 0.7, 0.64], "Ga11": [0.45, 1.78, 0.05], "In28": [-1.07, -1.49, -1.3], "O210": [0.58, -1.45, 1.88], "O104": [0.81, -2.46, -0.92], "O130": [-0.19, 2.03, 1.8], "Hf174": [1.31, 0.69, 2.64], "In2": [-2.49, 1.49, -1.07], "O63": [-2.15, -2.65, 0.22], "O80": [-0.58, -0.87, -3.29], "O90": [-2.87, -0.35, -1.93], "O91": [-3.39, 0.7, 0.76], "Hf161": [1.88, -2.98, 0.97], "In3": [-0.25, 1.18, -3.57], "O89": [-2.06, -1.02, 3.09], "O191": [0.93, 3.46, -0.61], "Hf147": [-3.21, -1.22, 1.4], "Hf173": [-0.22, -2.16, 3.79], "O249": [-1.96, 2.4, -2.95], "In5": [-0.76, 3.83, -2.0], "O132": [-2.28, -2.88, -2.52], "Zn48": [-2.38, -1.42, -3.9], "Zn58": [-3.76, -2.95, -1.25]}, "top, those over 0.1 Å from the start": {"H262": [0.0, 0.0, 0.0], "F261": [-0.76, -0.39, 0.43], "O78": [-0.29, 1.23, -1.29], "O257": [1.75, 0.77, 0.58], "Ga11": [0.54, 2.07, 0.1], "In28": [-1.16, -1.69, -1.36], "O210": [0.77, -1.41, 2.02], "O63": [-2.18, -2.57, 0.28], "O91": [-3.33, 0.62, 0.77], "Hf161": [1.82, -2.91, 1.06], "O191": [0.97, 3.68, -0.62], "Hf147": [-3.38, -1.3, 1.49], "Hf173": [-0.2, -2.12, 3.69], "O132": [-2.39, -2.91, -2.56]}, "end, those over 0.1 Å from the start": {"H262": [0.49, 0.32, -1.21], "F261": [-1.31, -0.3, 0.37], "O78": [-0.04, 1.11, -1.37], "O257": [1.78, 0.84, 0.6], "Ga11": [0.48, 2.05, 0.17], "In28": [-1.15, -1.65, -1.27], "O210": [0.7, -1.4, 1.95], "Hf174": [1.27, 0.58, 2.6], "O80": [-0.58, -0.82, -3.2], "Hf161": [1.84, -2.88, 1.04], "In3": [-0.24, 1.21, -3.68], "O191": [0.92, 3.63, -0.63], "Hf173": [-0.2, -2.11, 3.68], "O249": [-1.9, 2.33, -2.9]}}, "run_times": ["r²SCAN relaxation in our DFT code (260 atoms): 135 s on 16 vCPUs (AMD EPYC).", "r²SCAN single point with a search for lower states in our DFT code, 4 runs (260 to 262 atoms): 202 to 595 s each on 32 vCPUs (AMD EPYC, Intel Xeon).", "sketches of the reaction's routes from a model of springs: 5 s on 2 vCPUs (AMD EPYC).", "searches for saddles and their ends with a learned potential, and not DFT (262 atoms): 26 s on one shared H100.", "r²SCAN single point in our DFT code, 2 runs (262 atoms): 71 to 78 s each on 16 vCPUs (AMD EPYC).", "r²SCAN relaxation of a reaction's end in our DFT code, 4 runs (262 atoms): 162 to 306 s each on 16 vCPUs (AMD EPYC, Intel Xeon).", "search of the reaction's routes with the learned potential PET-MAD (262 atoms): 1,097 s on 16 vCPUs (AMD EPYC).", "r²SCAN elastic band in our DFT code (262 atoms): 918 s on 32 vCPUs (AMD EPYC).", "HSE06 relaxation in our DFT code (260 atoms): 35 s on one H200.", "HSE06 single point with a search for lower states in our DFT code (260 atoms): 1,199 s on 32 vCPUs (AMD EPYC).", "HSE06 relaxation of a reaction's end in our DFT code, 2 runs (262 atoms): 21 to 25 s each on one H200.", "HSE06 elastic band in our DFT code (262 atoms): 130 s on one H200.", "HSE06 single point with a search for lower states in our DFT code, 3 runs (262 atoms): 59 to 66 s each on one H200.", "HISS single point with a search for lower states in our DFT code, 3 runs (262 atoms): 79 to 92 s each on one H200.", "HISS single point with a search for lower states in our DFT code (260 atoms): 1,479 s on 32 vCPUs (AMD EPYC).", "RPBE single point with a search for lower states in our DFT code, 4 runs (260 to 262 atoms): 88 to 127 s each on 32 vCPUs (AMD EPYC, Intel Xeon).", "r²SCAN+rVV10 single point with a search for lower states in our DFT code, 4 runs (260 to 262 atoms): 152 to 248 s each on 32 vCPUs (AMD EPYC, Intel Xeon).", "r²SCAN displacements of hydrogen in our DFT code, 3 runs (262 atoms): 240 to 279 s each on 16 vCPUs (AMD EPYC)."]}